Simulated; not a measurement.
{"formula": "EuH2", "space_group": "P6_3/mmc", "property": "Mössbauer parameters", "of": {"nucleus": "151Eu"}, "method": {"name": "r²SCAN", "program": "dft", "known_error": "In our tests its isomer shifts missed 26 measured ones by 1.3 mm/s on average, of a range of 14."}, "notes": ["The parameters are for atoms at rest. Velocities are for the γ ray of 21.54 keV. The coupling is eQVzz, for the ground level's tabulated quadrupole moment Q of +903 mb (Stone, IAEA, INDC(NDS)-0833, 2021).", "The isomer shift is against EuF₃, from the density at the nucleus by a straight line that is fitted to the measured shifts of 26 sites. It spreads the shifts of Eu(II) about half as widely again as they are measured. For Eu(III) it has held only in oxides and a fluoride. Beside Cl and Br, r²SCAN left that ion partly divalent, and its shift 4 mm/s too low. We haven't compared this nucleus's calculated couplings with measured ones.", "Spin–orbit coupling is left out, which can move the gradients at and beside Eu. In our tests it moved some heavy elements' by next to nothing, and Bi's in Bi₂Se₃ by over half.", "The gradients are those of the magnetic state, whose order, uneven filling of the orbitals or slight distortion can give a site a gradient or an asymmetry that the structure's symmetry forbids.", "In a metal, Eu that is really trivalent or of intermediate valence can come out too nearly divalent, with a shift that is several mm/s too low.", "The remaining notes are on the crystal's structure and ground state.", "r²SCAN can make the volume of a compound of divalent Eu 5% too small.", "r²SCAN can choose the wrong magnetic order in a metal."], "caution": "The crystal's structure or ground state is in some doubt; see the notes after the results.", "structure": {"cell": {"a": 3.989, "c": 5.469}, "sites": [["Eu", "2c", "1/3", "2/3", 0.25], ["H", "2a", 0, 0, 0], ["H", "2d", "1/3", "2/3", 0.75]], "relaxed_in": "r²SCAN", "starting_structure": "a calculated one from the Open Quantum Materials Database"}, "values": {"sites": {"Eu": {"isomer_shift_mm_per_s": -9.8, "quadrupole_coupling_mm_per_s": 22.07, "Vzz_1e21_V_per_m2": 17.6, "asymmetry": 0, "Vzz_axis": "along c"}}}, "ground_state": {"method": "r²SCAN", "program": "dft", "energy_above_hull_meV_per_atom": 35, "magnetic_order": "ferromagnetic"}, "notes_on_the_results": {"notes": ["No hyperfine field is given, since in our tests at Eu and Gd its contact part was 3 to 8 times the whole measured field.", "The remaining notes are on the crystal's structure and ground state.", "The crystal lies 35 meV per atom above another structure of this formula, a measured one (COD 1521434) in space group Pnma.", "r²SCAN puts europium's filled 4f states too high, which often closes a gap, and then makes its magnetic order unreliable. In that functional the crystal's electrons nearly fill whole bands, so the real one may well be a semiconductor."]}, "run_times": {"this_property": ["r²SCAN single point with electric field gradients (6 atoms, 6,615 k-points, spin-polarised): 29 s on 16 vCPUs (AMD EPYC).", "r²SCAN single point with electric field gradients (6 atoms, 3,072 k-points, spin-polarised): 54 s on 4 vCPUs (AMD EPYC).", "Together these used 11 vCPU-minutes."]}}